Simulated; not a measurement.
{"formula": "TaFe4Ag", "space_group": "F-43m", "property": "orbital make-up of the electronic states", "method": {"name": "r²SCAN, with Löwdin's projections of the states", "program": "our DFT code", "known_error": "In our tests on 61 crystals, our DFT code and VASP agreed within 0.05 eV on a centre and 1 point on a share nine times in ten, but another choice of orbitals often changes a share by 10 to 60% of itself, and typically moves a centre by 0.1 eV, or by 0.3 for an early metal's d and 0.7 for a metal's p."}, "notes": ["Our DFT code projects the states on free atoms' orbitals, made orthogonal by Löwdin's method, and our own script averages over energy, so counts and shares are approximate.", "A shell's centre is the mean energy of the middle 80% of its filled states, over all its element's atoms, and its marks are the means around their 10% and 90% points. Its count includes its share of the bonds, so a formally empty shell has one too.", "Energies are from the Fermi level, and states are counted down to −12 eV, or −17 for Ta 5d. A shell may have gaps between its marks, so its centre is a mean and needn't be a level. Weight in a distant band can pull a mark far out, and the centre too.", "Densities of states are of both spins, and are converged to about 5%, except beside narrow peaks and in dips. Those at the Fermi level are averaged over about 0.1 eV, so beside a steep edge they take in its tail.", "The rest of the states lies in shells that aren't named, such as most elements' outer s, or in no orbital, as between the atoms. Most metals' empty p shells aren't projected on, so their neighbours' counts and shares take in part of that weight.", "These states are calculated without spin–orbit coupling, which would split Ta 5d.", "The remaining notes are on the crystal's structure and ground state.", "r²SCAN puts the magnetic metals Cr, Fe and Co too low in energy beside many of their compounds, so one that has been made can seem unstable, most of all where that element is among its competing phases.", "The magnetic orders were compared without spin–orbit coupling, which is strong on Ta, and can change which is lowest.", "r²SCAN can give a metal moments that are too large, or that the real one lacks, and can choose the wrong order."], "structure": {"cell": {"a": 6.859}, "sites": [["Ta", "4a", 0, 0, 0], ["Fe", "16e", 0.6262, 0.6262, 0.6262], ["Ag", "4c", 0.25, 0.25, 0.25]], "relaxed_in": "r²SCAN", "starting_structure": "a calculated one from the Alexandria database"}, "values": {"filled_shells": {"Ta 5d": {"electrons_per_atom": 4.2, "centre_eV": -2.51, "lower_mark_eV": -5.4, "upper_mark_eV": -0.5}, "Fe 3d": {"electrons_per_atom": 6.8, "centre_eV": -2.57, "lower_mark_eV": -4.6, "upper_mark_eV": -0.9}, "Ag 4d": {"electrons_per_atom": 9.7, "centre_eV": -5.45, "lower_mark_eV": -6.1, "upper_mark_eV": -3.3}}, "states_at_the_fermi_level_per_eV_per_atom": 1.17, "mean_states_per_eV_per_atom_in_ranges_from_the_fermi_level": {"−1.5 to 0 eV": 0.98, "−0.3 to 0 eV": 0.68, "0 to 0.3 eV": 0.9, "0 to 1.5 eV": 0.66}, "shares_at_the_fermi_level_percent": {"Fe 3d": 67, "Ta 5d": 18, "Ag 4d": 2, "the rest": 13}, "states_at_the_fermi_level_per_eV_per_atom_of_its_element": {"Ta 5d": 1.24, "Fe 3d": 1.19, "Ag 4d": 0.17}}, "ground_state": {"method": "r²SCAN", "program": "our DFT code", "energy_above_hull_meV_per_atom": 164, "magnetic_order": "ferrimagnetic"}, "notes_on_the_results": {"notes": ["Within 1.5 eV of the Fermi level the density of states, per eV and atom and averaged over about 0.1 eV, is highest (1.68) at −1.30 eV. Within 1.5 eV of the Fermi level it is lowest (0.27) at −0.30 eV."]}, "run_times": {"this_property": ["Our DFT code, r²SCAN single point with density of states (6 atoms, 9×9×9 k-mesh, 17×17×17 k-mesh for the density of states, spin-polarised): 90 s on 4 vCPUs (Intel Xeon)."]}}